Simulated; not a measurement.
{"material": "amorphous Si₅₄B₄₀Li₆ oxide", "family": "silicate glasses and oxynitrides", "design": {"base": "Si", "second": "Li", "second_percent": 6, "third": "B", "third_percent": 40, "fourth": null, "fourth_percent": 0, "nitrogen": 0}, "nominal_atomic_percent": {"B": 14.76, "Li": 2.21, "O": 63.1, "Si": 19.93}, "method": "One cell of this glass, which learned potentials quenched from the melt and DFT then relaxed. One cell's values scatter about the glass's. Springs kept the hot anions from pairing. So fast a quench leaves more disorder than a real glass has, and the composition may really crystallise or unmix. VASP then calculated the cells in r²SCAN+rVV10 at one k-point, without spin. A cell counts as relaxed if no force is over 0.15 eV/Å. A learned potential proposes how the ions follow a strain or a field, and directions in which it slides are pinned. That can leave one cell's modulus a fifth too high. The moduli are Voigt's averages, an upper bound. Neighbours are counted within 1.32 times the cation's usual distance to its three nearest anions, and their means are over the cations. The mean bond length averages each kind of bond's median. The formation energy is from the elements' crystals and molecules, whose runs had their own cutoff and k-meshes, with no correction. The electrons' responses are plain r²SCAN's. The spectrum is of independent electrons on a finer mesh, with the empty bands raised by HSE06's shift. Tauc's line is fitted where α is 30,000 to 200,000 per cm, and no gap is given where it ends well below the cells' lowest transitions. The index is at 633 nm, from ε∞ in a finite field, with that spectrum's dispersion.", "check_against_measurements": {"summary": "Against measurements on dense films and bulk glasses of oxides and oxynitrides, this method's mean error, and its root-mean-square error in a change, were: density 1% low and 5% (45 cases); Young's modulus 18% low and 21% (29 cases); index 1% high and 3% (34 cases); dielectric constant κ 3% low and 37% (76 cases); Tauc gap 13% low and 23% (31 cases, and 1 with no value). Over amorphous materials of all sorts, they were 1% high and 2% for 50 bond lengths, and 1% high and 13% for 53 coordination numbers. No formation energy or thermal conductivity was compared.", "properties": {"density": {"bar": "met", "least_change_taken_as_resolved": "12%"}, "Young's modulus": {"bar": "missed, with an error in a change of 21% (23% among films), against a bar of 11% and 64% for predicting no change", "least_change_taken_as_resolved": "26%"}, "refractive index": {"bar": "missed, with an error in a change of 4.1% among films, against a bar of 3.5% and 19% for predicting no change", "least_change_taken_as_resolved": "7%"}, "dielectric constant κ": {"bar": "missed, with an error in a change of 37% (45% among films), against a bar of 15% and 90% for predicting no change", "least_change_taken_as_resolved": "57%"}, "Tauc gap": {"bar": "missed, with an error in a change of 23%, against a bar of 9% and 39% for predicting no change", "least_change_taken_as_resolved": "26%"}, "mean bond length": {"bar": "missed, with an error in a change of 2.7% among films, against a bar of 2% and 22% for predicting no change", "least_change_taken_as_resolved": "4%"}, "mean coordination number": {"bar": "missed, with an error in a change of 13% (15% among films), against a bar of 10% and 69% for predicting no change", "least_change_taken_as_resolved": "17%"}}}, "atoms_in_the_cell": {"B": 14, "Li": 2, "O": 62, "Si": 20}, "density_g_per_cm3": 2.263, "youngs_modulus_gpa": 57.622, "mean_coordination": 3.667, "mean_bond_length_angstrom": 1.56, "formation_energy_ev_per_atom": -2.819, "static_dielectric_constant": 4.175, "refractive_index": 1.502, "tauc_gap_ev": 8.092, "bulk_modulus_gpa": 27.996, "shear_modulus_gpa": 24.902, "electronic_dielectric_constant": 2.233, "hse06_gap_between_levels_at_gamma_ev": 6.956, "failures": [], "structure_from_the_learned_potential": {"cubic_cell_side_angstrom": 10.816, "positions_angstrom": {"B": [[5.628, 9.755, 1.527], [8.762, 5.075, 10.457], [5.876, 0.972, 2.973], [9.171, 0.792, 0.023], [9.226, 4.235, 4.034], [7.269, 2.038, 0.672], [9.22, 4.23, 8.263], [4.966, 2.538, 1.192], [1.474, 9.093, 10.702], [4.188, 10.074, 5.456], [6.471, 7.347, 1.95], [8.762, 2.832, 6.154], [2.295, 3.369, 6.604], [5.903, 8.261, 5.672]], "Li": [[8.683, 5.639, 5.783], [7.383, 2.697, 8.92]], "O": [[0.591, 8.528, 0.746], [4.39, 0.547, 5.849], [0.815, 6.532, 8.531], [1.556, 5.958, 6.015], [5.127, 4.972, 7.427], [1.852, 4.829, 3.652], [6.894, 0.332, 6.621], [8.479, 3.717, 5.183], [1.65, 7.418, 2.892], [7.706, 1.975, 1.963], [6.052, 2.543, 0.326], [10.278, 5.065, 4.677], [3.809, 6.513, 3.854], [1.269, 8.407, 6.851], [0.85, 1.654, 9.345], [2.892, 5.622, 1.391], [10.265, 8.872, 3.143], [10.216, 6.509, 2.013], [6.316, 1.313, 4.221], [9.967, 1.384, 0.966], [6.207, 7.13, 4.972], [0.496, 10.318, 5.086], [5.683, 8.392, 1.556], [8.36, 4.241, 9.47], [9.071, 10.523, 7.818], [3.958, 5.158, 9.833], [5.66, 6.941, 9.044], [1.14, 3.404, 5.864], [8.007, 1.497, 10.451], [3.459, 3.533, 5.918], [4.716, 9.341, 8.873], [9.61, 8.17, 8.65], [9.331, 10.351, 10.363], [9.605, 6.121, 10.202], [7.283, 9.093, 9.294], [3.295, 6.824, 7.809], [2.844, 8.959, 0.027], [2.946, 9.584, 5.375], [4.99, 1.802, 2.334], [9.089, 1.528, 5.88], [3.174, 0.443, 9.579], [2.297, 3.314, 7.964], [8.603, 3.205, 7.464], [9.604, 0.585, 3.336], [6.15, 10.502, 2.541], [3.872, 3.26, 0.892], [1.692, 0.136, 7.345], [8.344, 4.886, 0.915], [1.707, 3.957, 10.43], [1.007, 9.838, 9.647], [9.745, 3.227, 3.107], [7.813, 7.353, 1.776], [5.488, 4.682, 4.759], [6.331, 8.359, 6.963], [5.219, 9.262, 5.063], [9.238, 5.632, 7.665], [5.855, 2.678, 6.456], [8.794, 9.819, 5.237], [8.341, 5.238, 3.446], [5.918, 6.208, 2.497], [10.577, 3.918, 8.627], [5.0, 10.389, 0.489]], "Si": [[5.862, 1.221, 5.755], [3.95, 9.958, 10.155], [1.106, 3.245, 9.099], [3.099, 4.513, 0.229], [1.759, 6.928, 7.279], [4.978, 4.007, 6.141], [0.267, 7.849, 2.186], [10.004, 10.089, 4.162], [4.47, 5.954, 8.539], [10.024, 6.617, 8.724], [9.308, 1.86, 2.408], [6.016, 8.439, 8.542], [2.56, 6.082, 2.913], [8.69, 5.988, 2.074], [1.671, 0.333, 8.95], [5.358, 6.113, 4.013], [8.835, 9.513, 9.056], [1.568, 9.837, 6.176], [0.99, 4.798, 5.018], [8.483, 0.121, 6.383]]}}, "structure_relaxed_by_dft": {"cubic_cell_side_angstrom": 10.804, "positions_angstrom": {"B": [[5.629, 9.758, 1.521], [8.742, 5.061, 10.455], [5.887, 0.985, 2.976], [9.172, 0.809, 0.015], [9.209, 4.238, 4.041], [7.263, 2.048, 0.664], [9.201, 4.215, 8.261], [4.958, 2.55, 1.2], [1.482, 9.067, 10.683], [4.184, 10.067, 5.44], [6.458, 7.344, 1.94], [8.748, 2.822, 6.154], [2.29, 3.358, 6.603], [5.908, 8.249, 5.658]], "Li": [[8.665, 5.639, 5.782], [7.35, 2.691, 8.909]], "O": [[0.601, 8.497, 0.739], [4.389, 0.557, 5.824], [0.819, 6.51, 8.524], [1.567, 5.943, 6.012], [5.131, 4.975, 7.423], [1.841, 4.82, 3.645], [6.886, 0.324, 6.625], [8.462, 3.715, 5.188], [1.644, 7.412, 2.909], [7.704, 1.982, 1.956], [6.043, 2.555, 0.327], [10.261, 5.067, 4.694], [3.808, 6.492, 3.858], [1.264, 8.39, 6.844], [0.825, 1.642, 9.335], [2.88, 5.627, 1.389], [10.244, 8.858, 3.125], [10.211, 6.485, 2.012], [6.338, 1.32, 4.224], [9.966, 1.413, 0.955], [6.213, 7.123, 4.945], [0.48, 10.294, 5.078], [5.68, 8.395, 1.556], [8.335, 4.229, 9.467], [9.084, 10.494, 7.795], [3.94, 5.152, 9.82], [5.657, 6.941, 9.049], [1.138, 3.391, 5.854], [8.001, 1.506, 10.427], [3.461, 3.529, 5.925], [4.717, 9.344, 8.847], [9.609, 8.155, 8.653], [9.33, 10.35, 10.353], [9.596, 6.1, 10.196], [7.284, 9.089, 9.278], [3.3, 6.824, 7.798], [2.855, 8.945, 0.013], [2.94, 9.576, 5.37], [4.999, 1.824, 2.349], [9.077, 1.52, 5.871], [3.164, 0.454, 9.564], [2.282, 3.3, 7.963], [8.588, 3.182, 7.466], [9.594, 0.588, 3.32], [6.158, 10.506, 2.534], [3.858, 3.262, 0.895], [1.681, 0.134, 7.33], [8.322, 4.879, 0.926], [1.688, 3.95, 10.427], [1.007, 9.814, 9.628], [9.738, 3.237, 3.111], [7.806, 7.351, 1.778], [5.49, 4.672, 4.758], [6.332, 8.334, 6.951], [5.22, 9.253, 5.061], [9.219, 5.623, 7.657], [5.859, 2.676, 6.462], [8.766, 9.804, 5.212], [8.326, 5.248, 3.458], [5.907, 6.195, 2.481], [10.557, 3.913, 8.623], [5.005, 10.391, 0.476]], "Si": [[5.866, 1.222, 5.752], [3.952, 9.957, 10.133], [1.091, 3.232, 9.097], [3.083, 4.509, 0.232], [1.762, 6.916, 7.274], [4.981, 4.002, 6.142], [0.267, 7.833, 2.18], [9.982, 10.076, 4.142], [4.469, 5.953, 8.539], [10.016, 6.601, 8.718], [9.306, 1.872, 2.404], [6.017, 8.434, 8.529], [2.555, 6.076, 2.914], [8.678, 5.984, 2.079], [1.66, 0.329, 8.936], [5.362, 6.097, 4.001], [8.84, 9.504, 9.049], [1.559, 9.82, 6.163], [0.987, 4.789, 5.016], [8.473, 0.112, 6.371]]}}, "run_times": ["melt and quench on the learned potential PET-MAD-S 1.6 (with VASP's single points, to correct its pressure), 6 runs (98 to 103 atoms): 3,128 to 3,528 s each on 4 vCPUs (Intel Xeon).", "r²SCAN+rVV10 relaxation in VASP, 6 runs (98 to 103 atoms): 296 to 1,274 s each on 16 vCPUs (AMD EPYC).", "r²SCAN response to a field in VASP, 4 runs (98 to 103 atoms): 672 to 1,428 s each on 16 vCPUs (AMD EPYC, Intel Xeon).", "r²SCAN+rVV10 force constants in VASP, 4 runs (98 to 103 atoms): 378 to 733 s each on 16 vCPUs (AMD EPYC, Intel Xeon).", "r²SCAN+rVV10 elastic constants in VASP, 6 runs (98 to 103 atoms): 547 to 919 s each on 16 vCPUs (AMD EPYC, Intel Xeon).", "HSE06 levels in VASP, 4 runs (98 to 103 atoms): 115 to 235 s each on 16 vCPUs (AMD EPYC, Intel Xeon).", "r²SCAN optical spectrum in VASP, 4 runs (98 to 103 atoms): 503 to 720 s each on 16 vCPUs (AMD EPYC, Intel Xeon).", "r²SCAN response to a field in VASP (again, by damped steps, as the Born charges had missed their sum rule), 3 runs (98 to 103 atoms): 1,131 to 2,804 s each on 16 vCPUs (AMD EPYC)."]}